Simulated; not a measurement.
{"title": "A matched pair for the selective deposition of Ru: Ru(tmm)(CO)₃, with Hacac as the inhibitor, on Ru(0001) and on Al₂O₃", "precursor": "Ru(tmm)(CO)₃ [tricarbonyl(trimethylenemethane)ruthenium]", "inhibitor": "Hacac [acetylacetone (enol)]", "co-reactant": "H₂ [hydrogen]", "series": ["Selective deposition: Ru(tmm)(CO)₃ [tricarbonyl(trimethylenemethane)ruthenium], after each inhibitor, on two surfaces. The first is bare Ru(0001), and the second is amorphous Al₂O₃ with 7.2 OH per nm²", "Selective deposition: Ru(tmm)(CO)₃ [tricarbonyl(trimethylenemethane)ruthenium], after Hacac [acetylacetone (enol)], on two surfaces. The first is bare Ru(0001), and the second is each member in turn"], "method": "Plane-wave PAW DFT, on periodic slabs. Learned potentials quenched any glass and proposed the poses and paths, and r²SCAN+rVV10 refined the lowest, so it gives the structures, bond lengths and charges. The other functionals' energies are single points on those structures, with hybrids only where the slab has a gap. A lower pose or path may exist, and only a few sorts of first reaction were searched. On a layer those were up to three sorts at what is left of the surface, and one attack on the inhibitor.", "known_errors": "Such calculations failed our test of whether they predict a measured selectivity. A kinetic rule, which we fixed beforehand, turned their energies into a call of growth on one surface, on the other, or with no selectivity. It was right for 22 of 50 published cases (44%), where always saying “no selectivity” is right for 25. Of the 25 selective cases it got 6 and had 3 backwards, and it called 9 of the other 25 selective. Where all the functionals agreed it was right for 19 of 38. On 24 further cases it got 11, as does that same guess. This tests the slabs, the energies and that rule together, and says nothing of any one energy's accuracy. The simpler comparisons of rates that are given here weren't tested themselves, and neither they nor the methods' agreement should be read as a forecast of whether or where a film grows. Each surface is one small, ideal patch, which is taken to stay as it is. A rate is that of the most reactive site that was found, however scarce, so a face with few such sites can seem as reactive as one with many. Steps, grain boundaries, dirt, later reactions, the precursor's decomposition in the gas and the growth of nuclei are left out, so a ratio of first steps' rates isn't a film's selectivity. This method's transition states missed our check against measurements: r²SCAN+rVV10 put 18 of 19, mostly of small molecules on silicon and metals, lower against the gas than experiments do, and was off by 0.38 eV on average (76% of their mean size, or 3.7 decades in a rate at 250 °C), and rev-vdW-DF2 by 0.30 eV (59%). A second check judged r²SCAN+rVV10's mean errors by pass marks that we fixed beforehand. Its measurements are mostly of small molecules, and its desorptions mostly of weakly bound ones, near 200 K. The 55 free-energy barriers to desorption from metals were 22% off, mostly too high, which passes, but is no better than guessing one value for all (rev-vdW-DF2 was 30% off, mostly too low, and misses). Without Au and Ag r²SCAN+rVV10's error is 32%, which would miss. The 31 on bare oxides and graphite were 18% off, which passes (rev-vdW-DF2 was 29% off, and misses). The 20 prefactors of desorption were 1.5 decades off, mostly too high, which only just passes, but is no better than guessing one value for all. The 16 free-energy barriers to a first reaction on metals were 26% off, mostly too low, which misses (rev-vdW-DF2 was 26% off, mostly too low, and misses). The 14 free-energy barriers to a layer's decomposition on metals were 51% off, mostly too high, which misses, and is no better than guessing one value for all (rev-vdW-DF2 was 50% off, and misses). The worst was four times too high, in a perfect layer that left its fragments no free site, and 3 more layers gave no value. The 10 chances that a precursor reacts at a collision were 4.2 decades off, too high in 8, which misses, and is no better than guessing one value for all (rev-vdW-DF2 was 4.0 decades off, too high in 8, and misses). About half of those references are our estimates from the dose that saturates a face, whereas the calculation is for its best site. The 12 chances that H₂ or CH₄ reacts at a collision with a metal were 1.6 decades off, too high in 12, which passes (rev-vdW-DF2 was 1.0 decades off, too high in 10, and passes). The 43 full layers' densities were 27% off, which misses. On metals the outcome was right for 42 of 43 molecules that react on heating, and 18 of 27 that leave whole, which misses. Another 5 of its slowest cases hadn't ended. No rate was checked for a precursor of Mo, Ru or Hf, on a native oxide, or for any precursor on a layer. The Al₂O₃ slab isn't in its lowest form. The values here count from the slab as it was prepared, unless they say otherwise.", "definitions": "Energies are electronic ones, in eV, with no zero-point term. A binding energy, a top and a reaction energy count from the surface and the molecule apart, and are negative where they lie lower. A reaction's top is its highest saddle, or what stands in for one, and its products may lie higher still. Its barrier is that top above the whole molecule's bound state, as it's given. No barrier was searched between that state and the gas or a path's start, so the desorption barrier is taken as the binding's size. A reaction's values are those of the site where its path was followed, and its product may lie lower at another. A table of the fastest reaction's rates takes each method's own fastest at each temperature. But on a layer each reaction's way in from the gas was followed too, and gives the top where it's the harder step. A layer's loss counts from the intact layer, with any co-reactant apart. It's that of one of the better-held molecules, so a weaker one may go sooner, and the last ones later. A method that has no value for it is given r²SCAN+rVV10's in the fates. Those and the uptakes are a freshly dosed layer's, before any co-reactant. A star marks what is bound to the surface, and ·H a molecule or ligand that has taken up a hydrogen.", "rates": {"about": "Rates are by transition-state theory, from each named method's energies on r²SCAN+rVV10's structures, with a value for each temperature. The spread is the range of the methods' logarithms. rev-vdW-DF2 and optB88-vdW are close kin, so their agreement shows little. Gases are ideal, with their translation, rigid rotation, symmetry number and spin. Calculated vibrations are r²SCAN+rVV10's harmonic ones, of the whole molecule and of the surface's light atoms that it engages. A small imaginary one counts as real, and any under 50 cm⁻¹ is raised to that. Estimated vibrations come from a rule of ours, which turns a gas's rigid motions into soft vibrations and is fitted to calculated ones, so their prefactors are only typical ones. On 919 calculated states, most of them outside that fit, it misses the free energy's thermal part by 12% on average (about 13-fold in a rate at 280 °C), and by far more with bulky ligands, so it's shifted to match a like calculated state where there is one. For a bulky precursor that is bonded or reacting on an insulator's layer, that shift instead comes from fits of ours to how tightly its structure is held, made on about 4,000 calculated states. With each face left out in turn, they miss those states' thermal part by 5% on average (about threefold in a rate at 250 °C). They're less sure in the most crowded states, and at a top that is no saddle. On a conductor's layer the same fits are used, and are less sure, since they were made on insulators. They're corrected there by half of their mean miss on the clean face, for that precursor or else for others. Every site is taken to cover 0.2 nm², to match the calculated one, to ignore its neighbours and to trap each molecule that strikes it while it's empty. Desorption follows from that by detailed balance. “At once” marks a constant over kT/h, about 10¹³ s⁻¹, where this theory fails and no spread is given. A reaction's rate is how fast an unreacted site is converted for good, if that were its only reaction. A product can fall back until its by-product leaves, or until a further step uses it up, which is assumed to take a second. Only the time that a site spends unreacted is counted, unless a reaction's note says otherwise, so a rate can exceed that step's. A layer's group that leaves as a molecule counts as lost only once it's in the gas. An H atom that splits off an arriving molecule on a metal is assumed not to return. The rate includes the wait for a molecule, so it can't exceed the collisions, and methods that all reach that limit may still differ on the barrier. Tunnelling, other conformers and a weakly bound molecule's free gliding are left out, so the spread isn't the whole error. These are single steps on an ideal face, and not rates of growth.", "celsius": [150, 250, 350], "pressures_Pa": {"precursor": 10, "inhibitor": 100, "co-reactant": 100}}, "surfaces": {"Ru(0001)": {"is": "bare Ru(0001)", "work_function_eV": {"r²SCAN+rVV10": 5.15}}, "Al₂O₃": {"is": "amorphous Al₂O₃ with 7.2 OH per nm²", "note": "This is one patch of 1.1 nm² of one glass, whose sites differ from each other and from other patches'.", "slab's_band_edges_from_the_vacuum_eV": {"r²SCAN+rVV10": {"highest_filled": -6.72, "lowest_empty": -2.14}, "HSE06-D3(BJ)": {"lowest_empty": -1.92}}}}, "precursor_on_the_clean_surfaces": {"Ru(0001)": {"cell": "1.01 nm², 64 atoms before the gas, 3×3 k-points and 540 eV", "doubts": ["Some of these results are doubtful; see the notes after them."], "whole_molecule": {"held_by": "10 bonds between its C and the face's Ru, 3 bonds between its Ru and the face's Ru and 1 bond between its O and the face's Ru", "shortest_distances_Å": {"its C to the face's Ru": 2.0, "its Ru to the face's Ru": 2.66, "its O to the face's Ru": 2.19}, "its_most_stretched_bond": "Ru–C, by 61%", "bader_charge_of_the_bound_molecule_e": -1.39, "binding_energy_eV": {"r²SCAN+rVV10": -4.17, "rev-vdW-DF2": -3.54, "optB88-vdW": -3.2, "spread": "0.97 eV (23%)"}, "vibrations": "calculated", "desorption": {"log10_prefactor_per_second_at_250_C": 18.9, "log10_rate_constant_per_second": {"r²SCAN+rVV10": [-32.3, -22.5, -15.8], "rev-vdW-DF2": [-24.7, -16.3, -10.7], "optB88-vdW": [-20.7, -13.1, -8.0], "spread": [11.6, 9.4, 7.8]}}}, "fastest_reaction_by_r²SCAN+rVV10_at_250_C": {"equation": "Ru(tmm)(CO)₃ → C₇H₅O₃Ru* + H*, by C–H scission", "doubts": ["Its top is the highest structure on the lowest way through all that DFT's search calculated, and may be no true saddle.", "Some of these results are doubtful; see the notes after them."], "sort": "scission of one of its C–H bonds", "lengths_at_its_top_Å": {"C–H, parting": 1.57}, "bader_charge_of_the_gas's_atoms_at_its_end_e": -1.74, "vibrations": "calculated", "log10_prefactor_per_second_at_250_C": 13.1, "notes_on_the_results": {"doubts": ["An approximate top stands in for its transition state, so its rate is rough."]}}, "other_reactions": [{"equation": "Ru(tmm)(CO)₃ → Ru(tmm)(CO)₂* + CO*", "doubts": ["Some of these results are doubtful; see the notes after them."], "notes_on_the_results": {"doubts": ["At 250 °C its product mostly falls back.", "Its top has no imaginary vibration among the atoms that were moved, so it's very flat, or needs more of the face to move.", "Its reaction energy is that of a lower form of the product, to which no way was calculated."]}}], "notes_on_the_results": {"doubts": ["The bound molecule has a bond far longer than in the gas (Ru–C, by 61%), so it's only loosely called whole. Its binding, and the barriers that count from it, are those of a molecule that has already opened or partly come apart."]}}, "Al₂O₃": {"cell": "1.11 nm², 111 atoms before the gas, 1×1 k-points and 540 eV", "whole_molecule": {"held_by": "1 bond between its O and the face's Al", "shortest_distances_Å": {"its O to the face's Al": 2.36}, "bader_charge_of_the_bound_molecule_e": 0.01, "binding_energy_eV": {"r²SCAN+rVV10": -0.78, "rev-vdW-DF2": -0.67, "optB88-vdW": -0.9, "HSE06-D3(BJ)": -0.84, "ωB97M-V": -0.81, "spread": "0.23 eV (29%)"}, "vibrations": "calculated", "desorption": {"log10_prefactor_per_second_at_250_C": 17.4, "log10_rate_constant_per_second": {"r²SCAN+rVV10": [9.4, 11.0, 12.0], "rev-vdW-DF2": [10.7, 12.0, 12.9], "optB88-vdW": [8.0, 9.8, 11.0], "HSE06-D3(BJ)": [8.8, 10.4, 11.5], "ωB97M-V": [9.1, 10.7, 11.8], "spread": [2.7, 2.2, 1.9]}}}, "fastest_reaction_by_r²SCAN+rVV10_at_250_C": {"equation": "O–H* + Ru(tmm)(CO)₃ → O–Ru(CO)₃(tmm·H)* (one of its paths)", "sort": "addition of the face's O–H to its tmm ligand and its Ru", "lengths_at_its_top_Å": {"O–H, parting": 1.19, "H–C, forming": 1.5, "Ru–O, forming": 2.18}, "bader_charge_of_the_gas's_atoms_at_its_end_e": 0.59, "vibrations": "calculated", "log10_prefactor_per_second_at_250_C": 11.8, "notes_on_the_results": {"doubts": ["A neighbouring proton served, and at the path's end its group hasn't got the reacting group's own in return."]}}, "other_reactions": [{"equation": "O–H* + Ru(tmm)(CO)₃ → O–Ru(CO)₃(tmm·H)* (one of its paths)", "doubts": ["Some of these results are doubtful; see the notes after them."], "notes_on_the_results": {"doubts": ["At 250 °C its product mostly falls back.", "A path with a saddle 0.27 eV lower was passed over, for its poorer product or its other stages.", "Its reaction energy is that of a lower form of the product, to which no way was calculated."]}}, {"equation": "Ru(tmm)(CO)₃ → Ru(tmm)(CO)₂* + CO", "r²SCAN+rVV10": {"reaction_energy_with_the_by_product_in_the_gas_eV": 0.58}, "notes_on_the_results": {"doubts": ["A path with a saddle 0.58 eV lower was passed over, for its poorer product or its other stages."]}}]}}, "inhibitor_on_the_clean_surfaces": {"Ru(0001)": {"cell": "1.01 nm², 64 atoms before the gas, 3×3 k-points and 540 eV", "whole_molecule": {"held_by": "4 bonds between its C and the face's Ru, 2 bonds between its O and the face's Ru and 1 bond between its H and the face's Ru", "shortest_distances_Å": {"its C to the face's Ru": 2.18, "its O to the face's Ru": 2.11, "its H to the face's Ru": 1.83}, "its_most_stretched_bond": "C–H, by 9%", "bader_charge_of_the_bound_molecule_e": -0.6, "binding_energy_eV": {"r²SCAN+rVV10": -2.17, "rev-vdW-DF2": -1.67, "optB88-vdW": -1.52, "spread": "0.65 eV (30%)"}, "vibrations": "calculated", "desorption": {"log10_prefactor_per_second_at_250_C": 20.0, "log10_rate_constant_per_second": {"r²SCAN+rVV10": [-6.1, -1.1, 2.3], "rev-vdW-DF2": [-0.2, 3.7, 6.3], "optB88-vdW": [1.5, 7.5]}}}, "fastest_reaction_by_r²SCAN+rVV10_at_250_C": {"equation": "Hacac → C₅H₇O₂* + H*, by C–H scission", "doubts": ["Some of these results are doubtful; see the notes after them."], "sort": "scission of one of its C–H bonds", "lengths_at_its_top_Å": {"C–H, parting": 1.39}, "bader_charge_of_the_gas's_atoms_at_its_end_e": -1.01, "vibrations": "calculated", "notes_on_the_results": {"doubts": ["Its reaction energy is that of a lower form of the product, to which no way was calculated."]}}, "other_reactions": [{"equation": "Hacac → acac* + H*, by O–H scission", "doubts": ["Some of these results are doubtful; see the notes after them."], "notes_on_the_results": {"doubts": ["Its reaction energy is that of a lower form of the product, to which no way was calculated."]}}]}, "Al₂O₃": {"cell": "1.11 nm², 111 atoms before the gas, 1×1 k-points and 540 eV", "whole_molecule": {"held_by": "1 bond between its O and the face's Al and 1 hydrogen bond between its O and the face's H", "shortest_distances_Å": {"its O to the face's Al": 1.96, "its O to the face's H": 1.96}, "bader_charge_of_the_bound_molecule_e": -0.01, "binding_energy_eV": {"r²SCAN+rVV10": -1.44, "rev-vdW-DF2": -1.28, "optB88-vdW": -1.52, "HSE06-D3(BJ)": -1.39, "ωB97M-V": -1.5, "spread": "0.24 eV (17%)"}, "vibrations": "calculated", "desorption": {"log10_prefactor_per_second_at_250_C": 18.9, "log10_rate_constant_per_second": {"r²SCAN+rVV10": [3.1, 6.1, 8.2], "rev-vdW-DF2": [5.0, 7.7, 9.5], "optB88-vdW": [2.1, 5.3, 7.5], "HSE06-D3(BJ)": [3.7, 6.6, 8.5], "ωB97M-V": [2.4, 5.6, 7.7], "spread": [2.9, 2.4, 2.0]}}}, "fastest_reaction_by_r²SCAN+rVV10_at_250_C": {"equation": "OH* + Hacac → acac* + H₂O", "sort": "condensation of its O–H with the face's O–H group", "lengths_at_its_top_Å": {"O–H, parting": 1.65, "H–O, forming": 0.99, "Al–O, forming": 2.44}, "reaction_energy_with_the_by_product_in_the_gas_eV": {"r²SCAN+rVV10": -0.27, "rev-vdW-DF2": -0.13, "optB88-vdW": -0.3, "HSE06-D3(BJ)": -0.29, "ωB97M-V": -0.36, "spread": "0.23 eV (85%)"}, "the_same_with_the_product_settled_to_a_lower_form_which_the_rates_do_not_use_eV": {"r²SCAN+rVV10": -0.67, "rev-vdW-DF2": -0.56, "optB88-vdW": -0.74, "HSE06-D3(BJ)": -0.71, "ωB97M-V": -0.78, "spread": "0.22 eV (33%)"}, "desorption_barrier_of_the_by_product_eV": {"r²SCAN+rVV10": 0.91, "rev-vdW-DF2": 0.77, "optB88-vdW": 0.84, "HSE06-D3(BJ)": 0.76, "ωB97M-V": 0.88, "spread": "0.15 eV (16%)"}, "vibrations": "calculated", "log10_prefactor_per_second_at_250_C": 13.1}, "other_reactions": [{"equation": "Hacac → acac* + H*, by O–H scission", "doubts": ["Some of these results are doubtful; see the notes after them."], "notes_on_the_results": {"doubts": ["At 250 °C its product mostly falls back.", "Another proposed path, which might be lower, came to nothing in DFT.", "Its reaction energy is that of a lower form of the product, to which no way was calculated."]}}]}}, "inhibitor_layers": {"Ru(0001)": {"form": "a layer of C₅H₇O₂ from Hacac, held by C–Ru and O–Ru bonds (Hacac → C₅H₇O₂* + ½ H₂)", "molecules_in_the_cell": 4, "molecules_per_nm2": 2.5, "height_Å": 4.5, "bonds_to_the_face": {"C–Ru": {"for_each_molecule": 3.0, "mean_Å": 2.25}, "O–Ru": {"for_each_molecule": 1.8, "mean_Å": 2.17}}, "share_of_the_face_hidden_from_above": 0.89, "widest_opening_from_above_Å": 1.5, "widest_opening_with_one_missing_Å": 3.9, "energy_of_adding_the_first_eV": {"r²SCAN+rVV10": -2.35, "rev-vdW-DF2": -1.91, "optB88-vdW": -1.8, "spread": "0.55 eV (23%)"}}, "Al₂O₃": {"form": "a layer of C₅H₇O₂ from Hacac, held by O–Al bonds, in place of some of the face's OH (Hacac + OH* → C₅H₇O₂* + H₂O)", "molecules_in_the_cell": 4, "molecules_per_nm2": 3.6, "height_Å": 4.0, "bonds_to_the_face": {"O–Al": {"for_each_molecule": 2.0, "mean_Å": 1.92}}, "hydrogen_bonds": {"the face's O–H to its O": {"for_each_molecule": 0.5, "mean_Å": 2.01}}, "share_of_the_face_hidden_from_above": 0.92, "widest_opening_from_above_Å": 2.2, "widest_opening_with_one_missing_Å": 2.4, "face's_protons_left_in_the_cell": {"O–H": 4}, "energy_of_adding_the_first_eV": {"r²SCAN+rVV10": -0.67, "rev-vdW-DF2": -0.56, "optB88-vdW": -0.74, "HSE06-D3(BJ)": -0.71, "ωB97M-V": -0.78, "spread": "0.22 eV (33%)"}, "loss_by_heat": {"equation": "C₅H₇O₂* + H* → Hacac", "doubts": ["Some of these results are doubtful; see the notes after them."], "reaction_energy_with_the_by_product_in_the_gas_eV": {"r²SCAN+rVV10": 1.17, "rev-vdW-DF2": 1.03, "optB88-vdW": 1.34, "HSE06-D3(BJ)": 0.94, "ωB97M-V": 1.32, "spread": "0.40 eV (34%)"}, "vibrations": "calculated", "log10_rate_per_molecule_per_second": {"r²SCAN+rVV10": [1.0, 3.4, 5.0], "rev-vdW-DF2": [0.4, 2.9, 4.6], "optB88-vdW": [0.4, 2.8, 4.5], "HSE06-D3(BJ)": [1.9, 4.0, 5.5], "ωB97M-V": [0.4, 2.9, 4.5], "spread": [1.5, 1.2, 1.0]}, "notes_on_the_results": {"doubts": ["The layer is crowded, in that its weakest molecule gains 0.7 eV less than a lone one in r²SCAN+rVV10. Any one molecule's loss can relieve that, so a fast loss may only thin the layer."]}}, "loss_by_H₂": {"equation": "C₅H₇O₂* + H₂ → Hacac + H*", "doubts": ["Some of these results are doubtful; see the notes after them."], "reaction_energy_with_the_by_product_in_the_gas_eV": {"r²SCAN+rVV10": 2.18, "rev-vdW-DF2": 1.85, "optB88-vdW": 2.22, "HSE06-D3(BJ)": 1.83, "ωB97M-V": 2.35, "spread": "0.52 eV (24%)"}, "vibrations": "calculated", "log10_rate_per_molecule_per_second": {"r²SCAN+rVV10": [-17.4, -13.4], "rev-vdW-DF2": [-17.2, -13.2, -10.5], "optB88-vdW": [-17.5, -13.5, -10.7], "HSE06-D3(BJ)": [-16.8, -12.9, -10.2], "ωB97M-V": [-17.7, -13.3]}, "notes_on_the_results": {"doubts": ["The layer is crowded, in that its weakest molecule gains 0.7 eV less than a lone one in r²SCAN+rVV10. Any one molecule's loss can relieve that, so a fast loss may only thin the layer."]}}}}, "precursor_on_a_full_layer": {"Ru(0001)": {"whole_molecule": {"held_by": "no bond or hydrogen bond, going by distances", "shortest_distances_Å": {"its O to an inhibitor's H": 2.35}, "height_of_its_Ru_above_the_undisturbed_layer's_highest_heavy_atom_Å": 0.3, "bader_charge_of_the_bound_molecule_e": -0.02, "binding_energy_eV": {"r²SCAN+rVV10": -0.61, "rev-vdW-DF2": -0.47, "optB88-vdW": -0.69, "spread": "0.22 eV (36%)"}, "vibrations": "estimated", "desorption": {"log10_prefactor_per_second_at_250_C": 17.6, "log10_rate_constant_per_second": {"r²SCAN+rVV10": [11.6, 12.8, "at once"], "rev-vdW-DF2": ["at once", "at once", "at once"], "optB88-vdW": [10.7, 12.0, 12.9]}}}, "other_reactions": [{"equation": "Ru(tmm)(CO)₃ → C₇H₅O₃Ru* + H*, by C–H scission"}, {"equation": "[C₅H₇O₂]* + Ru(tmm)(CO)₃ → [C₅H₇O₂]Ru(tmm)(CO)₂* + CO, where the inhibitor's group is in square brackets"}]}, "Al₂O₃": {"note": "These take the layer as given, though r²SCAN+rVV10 doesn't show it to stay at 150 or 250 or 350 °C.", "cell": "1.11 nm², with 159 atoms in the slab and its layer, 1×1 k-points and a cutoff of 540 eV", "whole_molecule": {"held_by": "no bond or hydrogen bond, going by distances", "height_of_its_Ru_above_the_undisturbed_layer's_highest_heavy_atom_Å": 2.5, "bader_charge_of_the_bound_molecule_e": -0.01, "binding_energy_eV": {"r²SCAN+rVV10": -0.57, "rev-vdW-DF2": -0.5, "optB88-vdW": -0.73, "HSE06-D3(BJ)": -0.58, "ωB97M-V": -0.65, "spread": "0.23 eV (40%)"}, "vibrations": "estimated", "desorption": {"log10_rate_constant_per_second": {"r²SCAN+rVV10": [12.0, "at once", "at once"], "rev-vdW-DF2": [12.9, "at once", "at once"], "optB88-vdW": [10.2, 11.7, 12.6], "HSE06-D3(BJ)": [12.0, "at once", "at once"], "ωB97M-V": [11.1, 12.4, "at once"], "spread": [2.7, null, null]}}}, "fastest_reaction_by_r²SCAN+rVV10_at_250_C": {"equation": "[C₅H₇O₂]* + Ru(tmm)(CO)₃ → [C₅H₇O₂]Ru(tmm)(CO)₂* + CO, where the inhibitor's group is in square brackets", "doubts": ["Its by-product was started where a simple model of dispersion holds it well, so it may bind more strongly elsewhere on the surface.", "Some of these results are doubtful; see the notes after them."], "sort": "an attack at a lone pair of the inhibitor's O", "lengths_at_its_top_Å": {"Ru–C, parting": 2.78, "Ru–O, forming": 2.8}, "reaction_energy_with_the_by_product_in_the_gas_eV": {"r²SCAN+rVV10": 1.08, "rev-vdW-DF2": 1.13, "optB88-vdW": 0.83, "HSE06-D3(BJ)": 1.09, "ωB97M-V": 0.78, "spread": "0.35 eV (32%)"}, "desorption_barrier_of_the_by_product_eV": {"rev-vdW-DF2": 0.11, "optB88-vdW": 0.17, "HSE06-D3(BJ)": 0.14}, "vibrations": "estimated", "log10_prefactor_per_second_at_250_C": 12.9, "notes_on_the_results": {"doubts": ["Its saddle wasn't followed down to the reactants and the products."]}}, "other_reactions": [{"equation": "O–H* + Ru(tmm)(CO)₃ → O–Ru(CO)₃(tmm·H)*", "doubts": ["Its way in between the inhibitors wasn't followed all the way from the gas, and may have a higher point.", "Some of these results are doubtful; see the notes after them."], "notes_on_the_results": {"doubts": ["At 250 °C its product mostly falls back.", "Its saddle wasn't followed down to the reactants and the products.", "The search drew one of the face's own O atoms 2.8 Å up, and the energies include that. No barrier to that was calculated.", "The search drew one of the face's own O atoms 2.7 Å up in the products, and the energies include that. No barrier to that was calculated.", "Other bonds changed too, or an inhibitor was pushed up, and the energies include that."]}}, {"equation": "Ru(tmm)(CO)₃ → Ru(tmm)(CO)₂* + CO", "doubts": ["Its way in between the inhibitors wasn't followed all the way from the gas, and may have a higher point.", "Its by-product was started where a simple model of dispersion holds it well, so it may bind more strongly elsewhere on the surface.", "Some of these results are doubtful; see the notes after them."], "r²SCAN+rVV10": {"reaction_energy_with_the_by_product_in_the_gas_eV": 1.71}, "notes_on_the_results": {"doubts": ["Its saddle wasn't followed down to the reactants and the products.", "The search drew one of the face's own O atoms 2.5 Å up, and the energies include that. No barrier to that was calculated.", "The search drew one of the face's own O atoms 2.4 Å up in the products, and the energies include that. No barrier to that was calculated.", "Other bonds changed too, or an inhibitor was pushed up, and the energies include that."]}}]}}, "precursor_on_a_layer_with_one_molecule_missing": {"Ru(0001)": {"whole_molecule": {"held_by": "no bond or hydrogen bond, going by distances", "shortest_distances_Å": {"its H to the face's Ru": 2.66}, "height_of_its_Ru_above_the_undisturbed_layer's_highest_heavy_atom_Å": 2.5, "bader_charge_of_the_bound_molecule_e": -0.03, "binding_energy_eV": {"r²SCAN+rVV10": -0.8, "rev-vdW-DF2": -0.64, "optB88-vdW": -0.85, "spread": "0.21 eV (26%)"}, "vibrations": "estimated", "desorption": {"log10_prefactor_per_second_at_250_C": 17.6, "log10_rate_constant_per_second": {"r²SCAN+rVV10": [9.4, 11.0, 12.0], "rev-vdW-DF2": [11.3, 12.5, "at once"], "optB88-vdW": [8.7, 10.4, 11.6], "spread": [2.1, null]}}}, "notes_on_the_results": {"doubts": ["The whole precursor binds more strongly once it has entered between the inhibitors, which is listed as a reaction."]}}, "Al₂O₃": {"note": "These take the layer as given, though r²SCAN+rVV10 doesn't show it to stay at 150 or 250 or 350 °C.", "cell": "1.11 nm², with 147 atoms in the slab and its layer, 1×1 k-points and a cutoff of 540 eV", "whole_molecule": {"held_by": "hydrogen bonding of its O to the face's H", "shortest_distances_Å": {"its O to the face's H": 2.26}, "height_of_its_Ru_above_the_undisturbed_layer's_highest_heavy_atom_Å": 1.2, "bader_charge_of_the_bound_molecule_e": -0.01, "binding_energy_eV": {"r²SCAN+rVV10": -0.46, "rev-vdW-DF2": -0.36, "optB88-vdW": -0.61, "HSE06-D3(BJ)": -0.47, "ωB97M-V": -0.52, "spread": "0.25 eV (54%)"}, "vibrations": "estimated", "desorption": {"log10_rate_constant_per_second": {"r²SCAN+rVV10": ["at once", "at once", "at once"], "rev-vdW-DF2": ["at once", "at once", "at once"], "optB88-vdW": [11.7, 12.8, "at once"], "HSE06-D3(BJ)": ["at once", "at once", "at once"], "ωB97M-V": [12.6, "at once", "at once"]}}}, "fastest_reaction_by_r²SCAN+rVV10_at_250_C": {"equation": "[C₅H₇O₂]* + Ru(tmm)(CO)₃ → [C₅H₇O₂]Ru(tmm)(CO)₂* + CO, where the inhibitor's group is in square brackets", "doubts": ["Some of these results are doubtful; see the notes after them."], "sort": "an attack at a lone pair of the inhibitor's O", "lengths_at_its_top_Å": {"Ru–C, parting": 2.96, "Ru–O, forming": 2.64}, "reaction_energy_with_the_by_product_in_the_gas_eV": {"r²SCAN+rVV10": 0.99, "rev-vdW-DF2": 0.99, "optB88-vdW": 0.78, "HSE06-D3(BJ)": 0.93, "ωB97M-V": 0.79, "spread": "0.21 eV (21%)"}, "desorption_barrier_of_the_by_product_eV": {"r²SCAN+rVV10": 0.13, "rev-vdW-DF2": 0.13, "optB88-vdW": 0.19, "HSE06-D3(BJ)": 0.14}, "vibrations": "estimated", "log10_prefactor_per_second_at_250_C": 13.2, "notes_on_the_results": {"doubts": ["Its saddle wasn't followed down to the reactants and the products.", "Other bonds changed too, or an inhibitor was pushed up, and the energies include that."]}}, "other_reactions": [{"equation": "O–H* + Ru(tmm)(CO)₃ → O–Ru(CO)₃(tmm·H)*", "doubts": ["Some of these results are doubtful; see the notes after them."], "r²SCAN+rVV10": {"reaction_energy_eV": 0.31}, "notes_on_the_results": {"doubts": ["At 250 °C its product mostly falls back.", "Its saddle wasn't followed down to the reactants and the products.", "The search moved inhibitors by up to 2.5 Å across the face, and the energies include that. No barrier to those moves was calculated, so the layer may block more than this shows.", "Other bonds changed too, or an inhibitor was pushed up, and the energies include that."]}}, {"equation": "Ru(tmm)(CO)₃ → Ru(tmm)(CO)₂* + CO", "doubts": ["Some of these results are doubtful; see the notes after them."], "r²SCAN+rVV10": {"reaction_energy_with_the_by_product_in_the_gas_eV": 1.51}, "notes_on_the_results": {"doubts": ["Its saddle wasn't followed down to the reactants and the products."]}}]}}, "comparison": {"about": "These are calculated steps on ideal slabs, and no forecast of whether or where a film grows, even where the methods agree. A rule that we built on such steps called 22 of 50 published cases of selective deposition rightly (44%), where always saying “no selectivity” gets 25. What follows comes from the same states as the rates above. The precursor's uptake is how often an empty site gains it for at least a second. Where the bound molecule stays that long, every collision is assumed to count, less any that a calculated saddle before that state turns back. Otherwise it's the collisions times the chance of its likeliest reaction that leaves its central atom there. It has a range where a product can fall back or carry that atom off, or where the whole molecule, if it ignored its neighbours, would fill most sites but leaves within a second, as the further step that uses that state up takes a second or no time. Where r²SCAN+rVV10 has a by-product leave within that second, its calculated exit is the further step, and gives no range. By our own criterion the inhibitor stays where a lone molecule takes the layer's form within 100 s at 100 Pa, and then can't return to the gas within a second. A form that loses an H to a metal, or an acidic one to a bare metallic nitride's N or a metal's adsorbed O (whose hop to the metal is assumed), stays instead unless it's over 0.2 eV uphill in free energy, with that H adsorbed or gone as H₂ at 0.1 Pa, and always where we lack the H's energy. The layer is then taken to be complete, unless heat removes one of its molecules, or takes one over the top of a scission on a metal (other than a β hydrogen's), within a second, which may only thin it, and the precursor then has no rate. Nor has it where a form that wouldn't last crosses such a top, or loses one of two fragments other than H, sooner than it returns to the gas. Otherwise, where no form stays the surface is taken to be clean, though a few molecules may still break there, and where only another form does, whose layer wasn't calculated, the precursor has no rate. A layer is full by our own cut-off on what a further molecule gains, and a missing molecule's site is as it was before the inhibitor came. Further bonds, cross-links and reactions of a molecule's leftover ligands are left out, and only a few sorts of loss were searched. A form that has given off a by-product is assumed not to return, though on a hydroxylated oxide it might, by taking a neighbouring OH's proton.", "the_inhibitor's_fate": {"Ru(0001)": {"note": "These leave out its decomposition, which has no calculated rate.", "r²SCAN+rVV10": ["stays unless it decomposes", "stays unless it decomposes", "stays unless it decomposes"], "rev-vdW-DF2": ["stays unless it decomposes", "stays unless it decomposes", "stays but may not fill its layer"], "optB88-vdW": ["stays unless it decomposes", "stays unless it decomposes", "stays but may not fill its layer"]}, "Al₂O₃": {"r²SCAN+rVV10": ["thins or decomposes", "thins or decomposes", "thins or decomposes"], "rev-vdW-DF2": ["thins or decomposes", "thins or decomposes", "thins or decomposes"], "optB88-vdW": ["thins or decomposes", "thins or decomposes", "thins or decomposes"], "HSE06-D3(BJ)": ["thins or decomposes", "thins or decomposes", "thins or decomposes"], "ωB97M-V": ["thins or decomposes", "thins or decomposes", "thins or decomposes"]}}, "log10_of_the_precursor's_uptake_on_Ru(0001)_over_that_on_Al₂O₃": {"without the inhibitor": {"r²SCAN+rVV10": ["8.6 to 10.9", "8.0 to 10.0", "7.6 to 10.6"], "rev-vdW-DF2": ["9.8 to 13.6", "9.0 to 12.2", "8.5 to 12.0"], "optB88-vdW": ["6.6 to 9.9", "6.4 to 9.1", "6.3 to 9.5"], "spread": [3.7, 3.1, 2.5]}}, "at_250_C": {"the inhibitor": "By r²SCAN+rVV10, on Ru(0001) the inhibitor stays unless it decomposes, and on Al₂O₃ it thins or decomposes. On Ru(0001) no rate is given for the layer's loss by heat or H₂. On Al₂O₃ heat removes a better-held molecule of the layer in about 10^-3 s (C₅H₇O₂* + H* → Hacac, +1.2 eV), which may only thin it, as it's crowded. What that leaves can differ from the calculated gap. The film's own surface is like Ru(0001), so in this model further doses of the inhibitor would fare on the film as they do there.", "without the inhibitor": "By r²SCAN+rVV10, on Ru(0001) the precursor binds by 4.2 eV and stays, and is assumed to be taken up at every collision, which is an upper limit, as any barrier on its way in is left out. On Ru(0001) its bound state already has a bond far longer than in the gas, and so is partly reacted. On Al₂O₃ the precursor is taken up by reacting (O–H* + Ru(tmm)(CO)₃ → O–Ru(CO)₃(tmm·H)* (one of its paths)), at about 10^-6 s⁻¹, or at about 10^-4 s⁻¹ if the product of another path (O–H* + Ru(tmm)(CO)₃ → O–Ru(CO)₃(tmm·H)* (one of its paths)), which can fall back, is used up at once. Its calculated uptake is at least tenfold faster on Ru(0001) by all 3 methods."}}, "run_times": {"about": "Measured hours of all the calculations that this pair draws on, most of which other records share. A card is a GPU.", "programs": ["dft", "dft", "PET-MAD-S 1.6.0", "simple-dftd3 1.7"], "r²SCAN+rVV10": {"core_hours": 1595.73, "card_hours": 0.16}, "rev-vdW-DF2": {"core_hours": 225.51}, "optB88-vdW": {"core_hours": 224.67}, "HSE06-D3(BJ)": {"core_hours": 16.77, "card_hours": 0.21}, "ωB97M-V": {"core_hours": 58.18, "card_hours": 0.35}, "searches, and other runs": {"core_hours": 821.07, "card_hours": 0.38}}}